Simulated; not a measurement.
{"formula": "Dy2Pd2In", "space_group": "P4/mbm", "property": "surface energy and work function", "of": {"face": "(1 1 0)", "terminations": ["Dy, with 2 In at 0.83 Å beneath it as cut", "Pd, with Dy2Pd2 at 1.39 Å beneath it as cut"]}, "method": {"name": "r²SCAN on a slab", "program": "our DFT code", "known_error": "In our r²SCAN tests, work functions were 0.2 eV too low on average and up to 0.7 (37 faces of 16 crystals), and five elements' mean surface energies within 21% of measurement; compounds' are untested."}, "notes": ["The surface stress is rough: in our test on one face of a metal, it went from 0.8 to 1.9 N/m with the mesh and the thickness.", "The cut breaks 15.0 Dy–Pd (2.83 to 2.98 Å), 10.0 Dy–In (3.38 Å) and 10.0 Pd–In (3.03 Å) bonds per nm², for the two new faces together.", "The slab's two sides differ, so its energy and stress are their means, and any pair of numbers is in the order of the terminations.", "The slab is bare and stoichiometric. A learned potential (PET-OMat) chose its cut and starting positions, from which r²SCAN relaxed it, with its middle held. A reconstruction may have been missed, and no other thickness was tried.", "The remaining notes are on the crystal's structure and ground state.", "Dy is calculated as trivalent, with its 4f electrons held in the core, so their moment and levels are left out. Its PAW file is pslibrary's, regenerated with an added f projector that was set by agreement with VASP."], "caution": "The crystal's structure or ground state is in some doubt; see the notes after the results.", "values": {"mean_surface_energy_J_per_m2": 1.33, "work_function_eV": [3.46, 4.01], "mean_tensile_surface_stress_averaged_over_directions_N_per_m": 1.1, "outer_atoms_move_out_from_slab_middle_A": [{"Dy": -0.18}, {"Pd": -0.07}]}, "structure": {"cell": {"a": 7.695, "c": 3.665}, "sites": [["Dy", "4g", 0.1741, 0.6741, 0], ["Pd", "4h", 0.3724, 0.8724, 0.5], ["In", "2b", 0, 0, 0.5]], "relaxed_in": "r²SCAN", "starting_structure": "a calculated one from the Materials Project", "slab": {"atoms": 30, "thickness_A": 16.3, "surface_cell": {"a": 3.67, "b": 10.88, "gamma": 90.0}}}, "ground_state": {"method": "r²SCAN", "program": "our DFT code", "energy_above_hull_meV_per_atom": 0, "magnetic_order_without_4f_moments": "none"}, "notes_on_the_results": {"notes": ["Another cut of this face gives 1.36 J/m², as the mean of its two sides.", "Another cut of this face gives 1.39 J/m².", "The remaining notes are on the crystal's structure and ground state.", "Learned potentials relaxed some other structures of this formula and put them higher, and DFT didn't calculate them, so one may still be lower."]}, "run_times": {"this_property": ["The learned potential PET-OMat, first guess at the structure, which DFT may not use (10 atoms): 9 s on 4 vCPUs (AMD EPYC).", "The learned potential PET-OMat, screening and relaxations of candidate slabs, 3 runs (at most 112 atoms): from 49 s (1 face) to 3.4 min (10 faces) on 16 vCPUs (AMD EPYC), summing to 5.2 min.", "Our DFT code, r²SCAN relaxation in a fixed cell, 6 runs (cell with vacuum): from 44 s (20 atoms, 50 k-points, 5 steps) to 5.0 min (60 atoms, 20 k-points, 5 steps) on 16 vCPUs (AMD EPYC), summing to 11 min.", "Our DFT code, r²SCAN single point, 11 runs: from 17 s (10 atoms, 1,080 k-points) to 3.3 min (60 atoms, 45 k-points, cell with vacuum) on 16 vCPUs (AMD EPYC), summing to 12 min.", "Together these used 7.3 vCPU-hours.", "These runs were for 6 cuts of its faces together."]}}